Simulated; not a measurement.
{"formula": "Rb3CuMg2Br9", "space_group": "C2/m", "property": "band gap", "method": {"name": "HSE06, without phonons or spin–orbit coupling", "program": "dft", "known_error": "In our tests on 44 magnetic insulators of 3d metals, HSE06 missed the measured gap, mostly an edge of absorption, by 0.7 eV on average, and was usually too wide."}, "notes": ["Whether the gap is direct is judged in the zone of the magnetic cell, which is 4 times as large as the crystal's primitive cell and folds its bands.", "The remaining notes are on the crystal's structure and ground state.", "r²SCAN+rVV10 can choose the wrong magnetic order, or give one to a crystal that really has none."], "caution": "The crystal's structure or ground state is in some doubt; see the notes after the results.", "structure": {"cell": {"a": 12.857, "b": 7.449, "c": 9.092, "beta": 92.1}, "sites": [["Rb", "2a", 0, 0, 0], ["Rb", "4i", 0.3434, 0, 0.3267], ["Cu", "2c", 0, 0, 0.5], ["Mg", "4i", 0.3318, 0, 0.8275], ["Br", "2b", 0, 0.5, 0], ["Br", "4e", 0.25, 0.25, 0], ["Br", "4i", 0.1376, 0, 0.6854], ["Br", "8j", 0.1025, 0.2506, 0.3477]], "relaxed_in": "r²SCAN+rVV10", "starting_structure": "a calculated one from the Alexandria database"}, "values": {"band_gap_eV": 1.24, "gap_type": "direct", "least_direct_gap_eV": 1.24, "sizes_of_the_largest_moments_within_atomic_spheres_μB": {"Cu": 0.61}}, "ground_state": {"method": "r²SCAN+rVV10", "program": "dft", "energy_above_hull_meV_per_atom": 47, "band_gap_eV": 0.17, "magnetic_order": "antiferromagnetic"}, "notes_on_the_results": {"notes": ["The remaining notes are on the crystal's structure and ground state.", "The crystal's relaxation began in space group P-3m1 with 15 atoms in the primitive cell, and didn't keep that symmetry.", "Against the structure on which the magnetic orders were first compared, the lowest one's relaxation strains the crystal by up to 1.9% and shifts atoms by up to 0.41 Å."]}, "run_times": {"this_property": ["HSE06 single point with band energies, 2 runs (60 atoms, 4 k-points, spin-polarised): 1.8 min (bands at 1 k-point) and 6.0 min (bands at 5 k-points) on 32 vCPUs (Intel Xeon)."]}}